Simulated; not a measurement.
{"material": "Zr(0001) on LaInO₃(010) (orthorhombic perovskite structure)", "family": "metal films on ceramics with which they would react", "design": {"metal": "Zr(0001)", "substrate": "LaInO3(010)"}, "interface": "Zr(0001) on LaInO₃(010) (orthorhombic perovskite structure)", "metal_structure": "hcp", "model": "A clean film on a clean face, at 0 K. It is strained to a common cell with at least six of its atoms to a layer, and never to a smaller one or a multiple of that, even where the two lattices match, so it usually meets the face at many different sites. The work of adhesion is the work to part them, or twice the metal's surface energy if that is less. The contact angle follows from it by the Young–Dupré equation.", "method": "r²SCAN+rVV10 with PAW at 450 eV, in the DFT code. The learned potential PET-MAD searched for the face's reconstruction and the film's placing, and DFT relaxed the lowest that it found, with the ceramic's lower half held and the film's outer layers rigid. There is no dipole correction. The ceramic's surface energy is that of the lowest reconstruction that PET-MAD found in short searches of the face's smallest cell and of larger ones, by r²SCAN+rVV10, with its own PAW datasets and a smooth cutoff centred on 540 eV. It was relaxed on the slab's top, and the underside's share was taken off, so that the value is for a slab with it on both faces. A longer search might lower it. Each material's crystal, the ceramic's surface energy, the metal's and an insulator's band edges were calculated once beforehand, and aren't among this design's timed runs. The crystals and edges are from the DFT code, and a surface energy whose method isn't given above is from the DFT code.", "check_against_measurements": {"summary": "This method failed its check. On 45 pairs that would react, changes in the work of adhesion were 1.3 J/m² from those of liquid drops, mostly read at second hand, where 0.45 was allowed and predicting none gives 0.94. Under half of the large changes had the right sign. The drops' works were divided by 0.78, for temperature. A real drop lies on the products of its reaction, while this film lies on the unreacted crystal. The angle was not scored, and the height and any barrier are unchecked.", "properties": {}}, "warnings": ["This face is polar, so half of its outermost plane was moved to the slab's other side. A real one may be compensated otherwise.", "A barrier below about 1 eV may be no barrier at all, since r²SCAN's Fermi level stops near its own conduction edge, which lies up to 0.8 eV below HSE06's."], "caution": "Some of these results are doubtful; see the notes after them.", "work_of_adhesion_J_per_m2": null, "work_to_part_J_per_m2": null, "work_to_part_before_sides_relax_J_per_m2": null, "work_to_part_by_PET_MAD_J_per_m2": null, "given_back_as_sides_relax_J_per_m2": null, "contact_angle_degrees": null, "metal_surface_energy_J_per_m2": 1.95, "ceramic_surface_energy_mean_of_both_faces_J_per_m2": 1.62, "first_layer_above_highest_ceramic_atom_angstrom": 0.66, "first_layer_to_nearest_ceramic_atom": {"Zr–In": {"least_angstrom": 2.74, "mean_angstrom": 3.12, "film_atoms": 15, "film_atoms_near_the_least": 9, "near_means_within_angstrom": 0.35}, "Zr–O": {"least_angstrom": 2.01, "mean_angstrom": 2.52, "film_atoms": 15, "film_atoms_near_the_least": 12, "near_means_within_angstrom": 0.35}, "Zr–La": {"least_angstrom": 3.58, "mean_angstrom": 4.14, "film_atoms": 15, "film_atoms_near_the_least": 8, "near_means_within_angstrom": 0.35}}, "in_the_top_angstrom_of_a_cell_of_the_bare_face": "1 In and 2 O, for the reconstruction under the film", "area_angstrom2": 135.7, "film_principal_strains": [0.0267, -0.0268], "angle_as_laid_between_film_shortest_in_plane_bond_and_face_shortest_repeat_degrees": 14.5, "k_mesh": [2, 2, 1], "electron_barrier_with_HSE06_edges_eV": 0.53, "ceramic_HSE06_gap_on_its_mesh_eV": 4.39, "barrier_range_over_the_middle_atoms_eV": 1.09, "barrier_definition": "The bulk's HSE06 conduction edge, lined up on the electrostatic potential at the slab's middle atoms, less the slab's r²SCAN+rVV10 Fermi level. The range is the span of those atoms' line-ups. That span is between single sites of a thin, relaxed slab, and isn't the mean's error. In 173 test designs the innermost atoms alone moved the mean by at most about 0.25 eV.", "bulk_HSE06_and_r2SCAN_edges_seconds_on_16_CPUs": 162, "crystals": ["LaInO₃ is indexed in Pnma, with a = 5.934 Å, b = 8.219 Å, c = 5.718 Å, as DFT relaxed it. It started from the Crystallography Open Database's entry 2013696, which PET-MAD relaxed first."], "structure_relaxed_by_PET_MAD": {"cell_angstrom": [[11.435, 0.0, 0.0], [0.0, 11.869, 0.0], [0.0, 0.0, 29.131]], "elements": ["In", "In", "In", "In", "O", "O", "O", "O", "O", "O", "O", "O", "La", "La", "La", "La", "La", "La", "La", "La", "O", "O", "O", "O", "O", "O", "O", "O", "O", "O", "O", "O", "O", "O", "O", "O", "In", "In", "In", "In", "In", "In", "In", "In", "O", "O", "O", "O", "O", "O", "O", "O", "La", "La", "La", "La", "La", "La", "La", "La", "O", "O", "O", "O", "O", "O", "O", "O", "O", "O", "O", "O", "O", "O", "O", "O", "In", "In", "In", "In", "Zr", "Zr", "Zr", "Zr", "Zr", "Zr", "Zr", "Zr", "Zr", "Zr", "Zr", "Zr", "Zr", "Zr", "Zr", "Zr", "Zr", "Zr", "Zr", "Zr", "Zr", "Zr", "Zr", "Zr", "Zr", "Zr", "Zr", "Zr", "Zr", "Zr", "Zr", "Zr", "Zr", "Zr", "Zr", "Zr", "Zr", "Zr", "Zr", "Zr", "Zr", "Zr", "Zr", "Zr", "Zr", "Zr", "Zr", "Zr", "Zr", "Zr", "Zr", "Zr", "Zr", "Zr", "Zr", "Zr", "Zr", "Zr", "Zr", "Zr"], "positions_angstrom": [[3.535, 3.73, 5.789], [3.535, 9.665, 5.789], [9.253, 3.73, 5.789], [9.253, 9.665, 5.789], [3.12, 2.696, 7.614], [3.12, 8.63, 7.614], [8.838, 2.696, 7.614], [8.838, 8.63, 7.614], [2.039, 4.928, 6.156], [2.039, 10.862, 6.156], [7.756, 4.928, 6.156], [7.756, 10.862, 6.156], [2.913, 0.349, 7.884], [2.913, 6.284, 7.884], [8.63, 0.349, 7.884], [8.63, 6.284, 7.884], [0.484, 3.444, 7.538], [0.484, 9.379, 7.538], [6.202, 3.444, 7.538], [6.202, 9.379, 7.538], [5.253, 2.926, 5.5], [5.253, 8.86, 5.5], [10.971, 2.926, 5.5], [10.971, 8.86, 5.5], [5.035, 5.474, 7.747], [5.035, 11.408, 7.747], [10.753, 5.474, 7.747], [10.753, 11.408, 7.747], [1.74, 4.758, 9.297], [1.74, 10.692, 9.297], [7.458, 4.758, 9.297], [7.458, 10.692, 9.297], [1.119, 1.79, 9.297], [1.119, 7.725, 9.297], [6.837, 1.79, 9.297], [6.837, 7.725, 9.297], [2.954, 2.982, 9.7], [2.816, 8.927, 9.828], [8.583, 2.957, 9.744], [8.612, 8.958, 9.83], [-0.024, -0.062, 9.743], [-0.03, 5.967, 9.727], [5.729, 0.032, 9.832], [5.738, 5.877, 9.748], [3.954, 1.147, 10.333], [3.999, 7.129, 10.163], [9.651, 1.146, 10.132], [9.65, 7.145, 10.392], [4.601, 4.183, 10.388], [4.474, 10.18, 10.54], [10.187, 4.221, 10.329], [10.224, 10.108, 10.616], [2.901, 5.583, 11.761], [2.659, 11.475, 11.939], [8.835, 5.446, 12.01], [8.917, 11.803, 12.021], [5.102, 2.63, 12.104], [5.632, 8.494, 11.606], [11.613, 2.69, 11.56], [11.295, 8.444, 12.032], [2.41, 3.192, 11.718], [1.924, 9.242, 11.805], [9.111, 2.772, 12.412], [7.904, 9.258, 12.183], [0.408, 0.339, 11.831], [0.452, 6.089, 11.861], [6.599, 0.572, 11.828], [6.515, 6.072, 11.817], [4.276, 4.487, 13.424], [3.532, 9.932, 14.867], [8.482, 4.577, 14.516], [9.859, 9.849, 14.39], [3.968, 1.025, 13.363], [3.951, 7.401, 13.002], [8.474, 0.717, 14.356], [9.317, 7.159, 13.674], [11.973, 12.607, 14.429], [11.975, 5.204, 13.982], [5.864, 11.403, 13.534], [5.924, 6.172, 13.867], [6.989, 12.997, 15.897], [9.333, 14.551, 14.391], [9.502, 17.98, 15.587], [8.162, 8.753, 14.168], [12.38, 14.935, 15.986], [12.631, 18.093, 16.457], [11.199, 20.732, 15.871], [9.636, 11.5, 15.826], [15.162, 13.293, 15.341], [15.21, 16.482, 15.361], [14.764, 19.794, 14.794], [13.593, 10.879, 16.076], [7.01, 15.957, 16.016], [17.463, 19.012, 16.415], [16.831, 10.152, 15.998], [7.433, 11.243, 18.308], [9.338, 13.847, 17.98], [8.67, 16.923, 18.459], [8.328, 20.18, 17.834], [12.47, 12.863, 18.348], [11.73, 15.936, 18.616], [10.94, 19.154, 18.552], [10.495, 10.44, 18.498], [15.645, 11.918, 18.309], [14.707, 15.081, 18.215], [14.529, 18.289, 18.479], [13.351, 9.246, 18.43], [17.778, 14.263, 18.573], [17.134, 17.208, 18.656], [16.48, 20.771, 18.632], [7.787, 12.859, 21.062], [10.074, 15.233, 21.062], [9.312, 18.398, 21.062], [8.55, 9.694, 21.062], [13.124, 14.442, 21.062], [12.362, 17.606, 21.062], [11.599, 20.771, 21.062], [10.837, 12.068, 21.062], [16.173, 13.65, 21.062], [15.411, 16.815, 21.062], [14.649, 19.98, 21.062], [13.886, 11.277, 21.062], [7.025, 16.024, 21.062], [17.698, 19.189, 21.062], [16.936, 10.485, 21.062], [7.279, 11.013, 23.631], [9.566, 13.386, 23.631], [8.804, 16.552, 23.631], [8.042, 19.716, 23.631], [12.616, 12.595, 23.631], [11.853, 15.76, 23.631], [11.091, 18.925, 23.631], [10.329, 10.222, 23.631], [15.665, 11.804, 23.631], [14.903, 14.969, 23.631], [14.14, 18.134, 23.631], [13.378, 9.43, 23.631], [17.952, 14.178, 23.631], [17.19, 17.343, 23.631], [16.428, 20.508, 23.631]]}, "structure_relaxed_by_DFT": {"cell_angstrom": [[11.435, 0.0, 0.0], [0.0, 11.869, 0.0], [0.0, 0.0, 29.131]], "elements": ["In", "In", "In", "In", "O", "O", "O", "O", "O", "O", "O", "O", "La", "La", "La", "La", "La", "La", "La", "La", "O", "O", "O", "O", "O", "O", "O", "O", "O", "O", "O", "O", "O", "O", "O", "O", "In", "In", "In", "In", "In", "In", "In", "In", "O", "O", "O", "O", "O", "O", "O", "O", "La", "La", "La", "La", "La", "La", "La", "La", "O", "O", "O", "O", "O", "O", "O", "O", "O", "O", "O", "O", "O", "O", "O", "O", "In", "In", "In", "In", "Zr", "Zr", "Zr", "Zr", "Zr", "Zr", "Zr", "Zr", "Zr", "Zr", "Zr", "Zr", "Zr", "Zr", "Zr", "Zr", "Zr", "Zr", "Zr", "Zr", "Zr", "Zr", "Zr", "Zr", "Zr", "Zr", "Zr", "Zr", "Zr", "Zr", "Zr", "Zr", "Zr", "Zr", "Zr", "Zr", "Zr", "Zr", "Zr", "Zr", "Zr", "Zr", "Zr", "Zr", "Zr", "Zr", "Zr", "Zr", "Zr", "Zr", "Zr", "Zr", "Zr", "Zr", "Zr", "Zr", "Zr", "Zr", "Zr", "Zr"], "positions_angstrom": [[3.535, 3.73, 5.789], [3.535, 9.665, 5.789], [9.253, 3.73, 5.789], [9.253, 9.665, 5.789], [3.12, 2.696, 7.614], [3.12, 8.63, 7.614], [8.838, 2.696, 7.614], [8.838, 8.63, 7.614], [2.039, 4.928, 6.156], [2.039, 10.862, 6.156], [7.756, 4.928, 6.156], [7.756, 10.862, 6.156], [2.913, 0.349, 7.884], [2.913, 6.284, 7.884], [8.63, 0.349, 7.884], [8.63, 6.284, 7.884], [0.484, 3.444, 7.538], [0.484, 9.379, 7.538], [6.202, 3.444, 7.538], [6.202, 9.379, 7.538], [5.253, 2.926, 5.5], [5.253, 8.86, 5.5], [10.971, 2.926, 5.5], [10.971, 8.86, 5.5], [5.035, 5.474, 7.747], [5.035, 11.408, 7.747], [10.753, 5.474, 7.747], [10.753, 11.408, 7.747], [1.74, 4.758, 9.297], [1.74, 10.692, 9.297], [7.458, 4.758, 9.297], [7.458, 10.692, 9.297], [1.119, 1.79, 9.297], [1.119, 7.725, 9.297], [6.837, 1.79, 9.297], [6.837, 7.725, 9.297], [2.958, 2.99, 9.715], [2.822, 8.912, 9.816], [8.571, 2.947, 9.828], [8.596, 8.931, 9.863], [-0.029, -0.079, 9.761], [-0.022, 5.973, 9.736], [5.722, 0.037, 9.797], [5.737, 5.886, 9.75], [3.943, 1.146, 10.266], [3.985, 7.108, 10.15], [9.648, 1.106, 10.147], [9.636, 7.123, 10.327], [4.613, 4.169, 10.381], [4.501, 10.151, 10.416], [10.242, 4.211, 10.295], [10.24, 10.076, 10.601], [2.892, 5.599, 11.77], [2.731, 11.499, 11.853], [8.791, 5.52, 11.94], [8.767, 11.684, 11.936], [5.244, 2.666, 12.085], [5.584, 8.531, 11.64], [11.608, 2.688, 11.534], [11.37, 8.496, 12.085], [2.335, 3.226, 11.702], [2.008, 9.236, 11.781], [8.677, 2.938, 12.152], [7.877, 9.22, 12.123], [0.476, 0.324, 11.819], [0.494, 6.164, 11.845], [6.53, 0.514, 11.768], [6.492, 6.088, 11.788], [4.246, 4.462, 13.421], [3.615, 9.904, 14.892], [8.408, 4.616, 14.422], [9.812, 9.918, 14.33], [3.986, 1.083, 13.298], [3.988, 7.353, 13.04], [8.44, 0.72, 14.171], [9.358, 7.172, 13.65], [12.048, 12.507, 14.245], [11.892, 5.151, 13.898], [5.707, 11.418, 13.504], [5.862, 6.127, 13.834], [6.989, 13.011, 15.768], [9.143, 14.572, 14.136], [9.52, 17.946, 15.526], [8.189, 8.748, 14.172], [11.986, 14.852, 15.869], [12.646, 18.138, 16.334], [11.232, 20.894, 15.841], [9.676, 11.646, 15.74], [15.106, 13.366, 15.298], [15.187, 16.476, 15.379], [14.838, 19.767, 14.88], [13.67, 10.92, 16.03], [7.034, 15.974, 15.94], [17.542, 19.013, 16.363], [16.898, 10.136, 15.975], [7.385, 11.272, 18.25], [9.238, 13.88, 17.868], [8.611, 16.965, 18.364], [8.256, 20.206, 17.847], [12.294, 12.845, 18.241], [11.651, 15.939, 18.465], [10.912, 19.16, 18.403], [10.391, 10.469, 18.45], [15.647, 11.892, 18.286], [14.529, 14.949, 18.073], [14.402, 18.224, 18.389], [13.284, 9.247, 18.331], [17.636, 14.268, 18.397], [17.027, 17.191, 18.505], [16.421, 20.752, 18.522], [7.74, 12.848, 20.945], [10.027, 15.222, 20.945], [9.265, 18.387, 20.945], [8.503, 9.683, 20.945], [13.077, 14.431, 20.945], [12.314, 17.596, 20.945], [11.552, 20.76, 20.945], [10.79, 12.057, 20.945], [16.126, 13.639, 20.945], [15.364, 16.804, 20.945], [14.602, 19.969, 20.945], [13.839, 11.266, 20.945], [6.978, 16.013, 20.945], [17.651, 19.178, 20.945], [16.889, 10.474, 20.945], [7.232, 11.002, 23.514], [9.519, 13.376, 23.514], [8.757, 16.54, 23.514], [7.994, 19.705, 23.514], [12.569, 12.584, 23.514], [11.806, 15.749, 23.514], [11.044, 18.914, 23.514], [10.282, 10.211, 23.514], [15.618, 11.793, 23.514], [14.856, 14.958, 23.514], [14.093, 18.123, 23.514], [13.331, 9.419, 23.514], [17.905, 14.167, 23.514], [17.143, 17.332, 23.514], [16.38, 20.497, 23.514]]}, "notes_on_the_results": {"warnings": ["This interface has reacted: the film has pulled 3 O out of place, breaking each one's shortest bond to the ceramic.", "The first layer's atoms have moved sideways against one another by 0.6 Å in rms, so that layer has turned or rearranged under the rest of the film, and the results are for that structure.", "The ceramic's top, from which the height is taken, is at its highest O, and 1.15 Å above the bare face's. Of the atoms in its outer 1 Å, 5 of 8 O have risen by 0.32 to 1.28 Å, 2 of 4 In have risen by 0.15 to 0.50 Å, 2 of 8 O have sunk by 0.19 to 0.29 Å and 1 of 4 In has sunk by 0.24 Å. The rest have kept their heights within 0.1 Å.", "The film wasn't laid on the reconstruction whose surface energy is given, but on a costlier one. On the lower one its height, its structure and any barrier could differ a good deal.", "In every placing that PET-MAD tried, some atom left its layer, so this interface is not abrupt.", "By PET-MAD's energies of known phases, these two would react, by 0.76 eV an atom. This is their contact before any new phase has grown."], "why_null": "Values of work_of_adhesion_J_per_m2, work_to_part_J_per_m2, work_to_part_before_sides_relax_J_per_m2, work_to_part_by_PET_MAD_J_per_m2, given_back_as_sides_relax_J_per_m2 and contact_angle_degrees that aren't known to be sound are left out."}, "run_times": ["search of a film's placings with PET-MAD (140 atoms): 156 s on 16 vCPUs (Intel Xeon).", "r²SCAN+rVV10 relaxation of a slab, 7 runs (60 to 140 atoms): 56 to 1,500 s each on 16 vCPUs (AMD EPYC, Intel Xeon).", "r²SCAN+rVV10 levels of a slab (140 atoms): 156 s on 16 vCPUs (Intel Xeon)."]}